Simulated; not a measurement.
{"formula": "CaLa2S4", "space_group": "Pnma", "property": "refractive index and optical absorption", "method": {"name": "r²SCAN+rVV10 by independent particles, moved to HSE06's gap, without excitons, local fields, phonons or spin–orbit coupling", "program": "dft", "known_error": "In our tests on 54 crystals with direct gaps over 1.2 eV, it missed the refractive index measured below the gap by 3% on average, while Abbe numbers were about a quarter too high, and absorption near the edge was often only half the measured."}, "notes": ["r²SCAN+rVV10 misplaces the f levels of La, so the transitions from or to them are unreliable.", "The onsets share the error of HSE06's gap. In our tests on 150 semiconductors to which it gave 1 to 4 eV, HSE06 missed the measured gap by 0.3 eV on average, and was up to about 1 eV too narrow in ionic ones.", "The remaining notes are on the crystal's structure and ground state.", "The gap in r²SCAN+rVV10 is typically 20 to 30% too narrow, by our tests."], "values": {"refractive_index_at_long_wavelengths": 2.35, "electronic_permittivity": 5.53, "refractive_index_at_589_nm": 2.49, "refractive_index_at_589_nm_by_polarisation": {"along a": 2.5, "along b": 2.51, "along c": 2.46}, "birefringence_at_long_wavelengths": 0.05, "birefringence_at_589_nm": 0.056, "abbe_number": null, "onset_of_direct_absorption_at_1_per_μm_eV": 3.12, "onset_above_band_gap_eV": 0.5, "onset_of_direct_absorption_at_10_per_μm_eV": 3.69, "direct_absorption_at_589_nm_per_μm": 0, "efficiency_of_an_ideal_solar_cell_0.5_μm_thick_by_direct_absorption_percent": 3.1}, "measured": ["Measured on CaLa2S4 (I-43d): refractive index 2.6 (single crystal, long-wavelength electronic limit n_inf, extrapolated)."], "structure": {"cell": {"a": 13.599, "b": 4.075, "c": 13.496}, "sites": [["Ca", "4c", 0.1274, 0.25, 0.075], ["La", "4c", 0.3602, 0.25, 0.2917], ["La", "4c", 0.3878, 0.25, 0.9122], ["S", "4c", 0.02, 0.25, 0.8834], ["S", "4c", 0.2512, 0.25, 0.4744], ["S", "4c", 0.2774, 0.25, 0.7309], ["S", "4c", 0.4697, 0.25, 0.1122]], "relaxed_in": "r²SCAN+rVV10", "starting_structure": "a guess, made by putting other elements into another crystal's structure, and relaxing or resizing it with learned potentials"}, "ground_state": {"method": "r²SCAN+rVV10", "program": "dft", "energy_above_hull_meV_per_atom": 103, "magnetic_order": "none"}, "notes_on_the_results": {"notes": ["Every transition is moved up by 0.50 eV, which makes the least direct gap 2.63 eV, as in HSE06. That is also its band gap, to within 0.02 eV.", "The transition across r²SCAN+rVV10's least direct gap, at Γ, is forbidden or nearly so: its Kane energy 2|p|²/m is under 0.01 eV. The first transition at that point whose mean Kane energy is 1 eV or more lies 1.12 eV higher.", "Direct absorption that is under 1 per μm, but can still matter in a thick piece, begins at the least direct gap of 2.63 eV.", "Some polarisation reaches 1 per μm at 3.09 eV, and at 3.25 eV all of them do, a spread of 0.17 eV. By axis, it is first reached at 3.09 eV along a, 3.15 eV along b and 3.25 eV along c.", "Up to 10 eV, the mean ε₂, smoothed by 0.1 eV, has a peak of 7.3 at 7.2 eV.", "The mean index rises by 0.1198 from 656 to 486 nm, for an Abbe number of 12.4, which doesn't count, since the crystal absorbs at or near those wavelengths.", "Sunlight (AM1.5G) offers 4.8 mA/cm² above the band gap of 2.62 eV, of which a film 500 nm thick on a mirror, with no reflection at its front, absorbs 1.5. With only the radiative loss of a perfect absorber with that gap, a film's efficiency would be 3.1%.", "The remaining notes are on the crystal's structure and ground state.", "Another structure of this formula, one from the Materials Project in space group I-42d, lies 97 meV per atom below the crystal."]}, "run_times": {"this_property": ["HSE06 single point with band energies (28 atoms, 12 k-points, bands at 5 k-points): 40 s on 32 vCPUs (Intel Xeon).", "r²SCAN+rVV10 single point with independent-particle optics (28 atoms, 24 k-points, 362 bands, k·p interpolation between the k-points): 7.7 min on 4 vCPUs (Intel Xeon).", "r²SCAN+rVV10 single point with independent-particle optics (28 atoms, 24 k-points, 1 k-point for the optics, 166 empty bands): 62 s on 16 vCPUs (Intel Xeon).", "Together these used 69 vCPU-minutes."]}}